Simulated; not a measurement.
{"formula": "CoRuRh6", "space_group": "P4/mmm", "property": "magnetic moments under pressure", "method": {"name": "r²SCAN, from cells of slightly less and more volume with the shape and atoms relaxed, at 0 K", "program": "dft", "known_error": "In our tests of r²SCAN on three strongly magnetic metals, the net moment's fall with pressure was within 12% of the measured one in two of them, but three times too small in YFe₂, and in 29 crystals whose d ln m/d ln V was 1 or more, another meta-GGA found no magnetic order in half, and typically differed by a factor of two in the rest."}, "notes": ["The remaining notes are on the crystal's structure and ground state.", "r²SCAN puts the magnetic metals Cr, Fe and Co too low in energy beside many of their compounds, so one that has been made can seem unstable, most of all where that element is among its competing phases.", "A non-collinear magnetic order, of which none was calculated, may be lower.", "r²SCAN can give a metal moments that are too large, or that the real one lacks, and can choose the wrong order."], "values": {"log_moment_slope_with_log_volume": 0.83, "hydrostatic_bulk_modulus_GPa": 271}, "structure": {"cell": {"a": 5.35, "c": 3.757}, "sites": [["Co", "1a", 0, 0, 0], ["Ru", "1c", 0.5, 0.5, 0], ["Rh", "2f", 0, 0.5, 0], ["Rh", "4k", 0.2498, 0.2498, 0.5]], "relaxed_in": "r²SCAN", "starting_structure": "a calculated one from the Alexandria database"}, "ground_state": {"method": "r²SCAN", "program": "dft", "energy_above_hull_meV_per_atom": 27, "magnetic_order": "antiferromagnetic"}, "notes_on_the_results": {"notes": ["With 2% less and more volume (steps of 0.02 in ln V), and the shape and atoms relaxed, in the same magnetic order, the pressure changes by +5.69 and −5.15 GPa, which is a bulk modulus of 271 GPa. Each 1% of volume changes a by 0.35% and c by 0.31%.", "The integral of the spin density's size, which is 0.40 μB per atom, changes by −1.68% when squeezed and by +1.62% when stretched, so d ln m/d ln V is 0.83."]}, "run_times": {"this_property": ["r²SCAN relaxation in a fixed cell, 5 runs (16 atoms, 400 k-points, spin-polarised): from 20 s (1 step) to 87 s (3 steps) on 16 vCPUs, summing to 5.0 min."]}}